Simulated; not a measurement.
{"series": "on several surfaces: first SnCl₄ binds at X–H and loses Cl as HCl; and in this step H₂O replaces the grafted group's Cl with OH, releasing HCl", "what_changes": "the surface", "about": "These values are gathered from the members' own records, and the series may have further members that aren't given here. A pair of members is compared in the methods that have both. The methods disagree on it if two put it in opposite orders, each by more than any stated margin, and it's otherwise too close to tell if one is within that margin. Signs are counted likewise. A percentage is null where the mean size is within the margin. Agreement between methods doesn't show that they're right.", "quantities": [{"quantity": "the barrier from the lowest earlier minimum on the surface to the saddle, in eV", "methods_and_checks": ["Plane-wave PAW DFT on slabs in the DFT code, with no zero-point terms. A learned potential proposed the structures, r²SCAN+rVV10 converged them, and any other method is a single point on those. This sort of step missed our check against measurements. Against 4 measured apparent activation energies, of silanes with silica's OH and of water with Al–CH₃, with zero-point terms added, r²SCAN+rVV10 was off by 0.27 eV on average (31% of their mean size), and too low in 2. On the same structures the error was 0.26 eV (30%) in HSE06-D3(BJ), 0.28 eV (33%) in rev-vdW-DF2, 0.48 eV (56%) in RPBE. Of 5 differences over 0.3 eV between those cases, r²SCAN+rVV10 had the right sign in 3, and was off by 0.45 eV (55%) on average. One reference was measured in supercritical CO₂, and one is our slope through two measured rates. No barrier of a metal precursor, or on a nitride, was checked. As a rough test of energies, one molecule's ligand exchanges in r²SCAN+rVV10 released this share of a whole cycle's measured heat, which includes the film's condensation: 72% for Al₂O₃. RPBE has no dispersion term, so can put a state that dispersion binds, as it does a large adsorbed molecule, far too high. The methods' agreement is therefore also counted without it."], "members": [{"member": "hydroxylated bixbyite In₂O₃(111), with 3.4 bridging OH per nm²", "note": "The path rises with no saddle."}, {"member": "hydroxylated rutile SnO₂(110), with 4.7 terminal OH and 4.7 bridging OH per nm²", "r²SCAN+rVV10": 0.8, "HSE06-D3(BJ)": 0.76, "rev-vdW-DF2": 0.74, "RPBE": 0.67, "ωB97M-V": 0.87}, {"member": "hydroxylated wurtzite ZnO(0001), with 5.6 bridging OH per nm²", "note": "Its own record lists a doubt. It counts from the gas bound at another site. Its saddle is very loose, or another motion's.", "r²SCAN+rVV10": 1.58, "HSE06-D3(BJ)": 1.61, "rev-vdW-DF2": 1.46, "RPBE": 1.1, "ωB97M-V": 1.57}, {"member": "hydroxylated β-Ga₂O₃(010), with 5.8 terminal OH and 5.8 bridging OH per nm²", "note": "Only a part of the step has a saddle."}], "agreement": {"margin": 0.03, "all methods but RPBE": {"on_each_member's_sign": {"agree": 2, "disagree": 0}, "on_each_pair's_order": {"agree": 1, "disagree": 0}}, "all methods": {"on_each_member's_sign": {"agree": 2, "disagree": 0}, "on_each_pair's_order": {"agree": 1, "disagree": 0}}, "HSE06-D3(BJ) against r²SCAN+rVV10": {"on_each_member's_sign": {"agree": 2, "disagree": 0}, "on_each_pair's_order": {"agree": 1, "disagree": 0}, "mean_difference": -0.005, "mean_absolute_difference_as_percent_of_the_mean_size": 2.9, "mean_absolute_difference_in_changes_between_members_as_percent_of_their_mean_size": 9.0}, "rev-vdW-DF2 against r²SCAN+rVV10": {"on_each_member's_sign": {"agree": 2, "disagree": 0}, "on_each_pair's_order": {"agree": 1, "disagree": 0}, "mean_difference": -0.09, "mean_absolute_difference_as_percent_of_the_mean_size": 7.6, "mean_absolute_difference_in_changes_between_members_as_percent_of_their_mean_size": 7.7}, "ωB97M-V against r²SCAN+rVV10": {"on_each_member's_sign": {"agree": 2, "disagree": 0}, "on_each_pair's_order": {"agree": 1, "disagree": 0}, "mean_difference": 0.03, "mean_absolute_difference_as_percent_of_the_mean_size": 3.4, "mean_absolute_difference_in_changes_between_members_as_percent_of_their_mean_size": 10.3}, "RPBE against r²SCAN+rVV10": {"on_each_member's_sign": {"agree": 2, "disagree": 0}, "on_each_pair's_order": {"agree": 1, "disagree": 0}, "mean_difference": -0.305, "mean_absolute_difference_as_percent_of_the_mean_size": 25.6, "mean_absolute_difference_in_changes_between_members_as_percent_of_their_mean_size": 44.9}}}, {"quantity": "the largest rise on the whole way from the reactants to the products, any desorption included, in eV", "methods_and_checks": ["Plane-wave PAW DFT on slabs in the DFT code, with no zero-point terms. A learned potential proposed the structures, r²SCAN+rVV10 converged them, and any other method is a single point on those. This sort of step missed our check against measurements. Against 4 measured apparent activation energies, of silanes with silica's OH and of water with Al–CH₃, with zero-point terms added, r²SCAN+rVV10 was off by 0.27 eV on average (31% of their mean size), and too low in 2. On the same structures the error was 0.26 eV (30%) in HSE06-D3(BJ), 0.28 eV (33%) in rev-vdW-DF2, 0.48 eV (56%) in RPBE. Of 5 differences over 0.3 eV between those cases, r²SCAN+rVV10 had the right sign in 3, and was off by 0.45 eV (55%) on average. One reference was measured in supercritical CO₂, and one is our slope through two measured rates. No barrier of a metal precursor, or on a nitride, was checked. As a rough test of energies, one molecule's ligand exchanges in r²SCAN+rVV10 released this share of a whole cycle's measured heat, which includes the film's condensation: 72% for Al₂O₃. RPBE has no dispersion term, so can put a state that dispersion binds, as it does a large adsorbed molecule, far too high. The methods' agreement is therefore also counted without it."], "members": [{"member": "hydroxylated bixbyite In₂O₃(111), with 3.4 bridging OH per nm²", "note": "No saddle was found. Its own record lists a doubt. It counts from the gas bound at another site.", "r²SCAN+rVV10": 1.65, "HSE06-D3(BJ)": 1.66, "rev-vdW-DF2": 1.46, "RPBE": 0.99, "ωB97M-V": 1.62}, {"member": "hydroxylated rutile SnO₂(110), with 4.7 terminal OH and 4.7 bridging OH per nm²", "r²SCAN+rVV10": 1.31, "HSE06-D3(BJ)": 1.23, "rev-vdW-DF2": 1.14, "RPBE": 0.67, "ωB97M-V": 1.22}, {"member": "hydroxylated wurtzite ZnO(0001), with 5.6 bridging OH per nm²", "note": "Its own record lists a doubt. It counts from the gas bound at another site.", "r²SCAN+rVV10": 2.07, "HSE06-D3(BJ)": 2.08, "rev-vdW-DF2": 1.89, "RPBE": 1.29, "ωB97M-V": 1.93}, {"member": "hydroxylated β-Ga₂O₃(010), with 5.8 terminal OH and 5.8 bridging OH per nm²", "note": "Its own record lists a doubt. It counts from the gas bound at another site.", "r²SCAN+rVV10": 1.59, "HSE06-D3(BJ)": 1.5, "rev-vdW-DF2": 1.35, "RPBE": 0.77, "ωB97M-V": 1.58}], "agreement": {"margin": 0.03, "all methods but RPBE": {"on_each_member's_sign": {"agree": 4, "disagree": 0}, "on_each_pair's_order": {"agree": 6, "disagree": 0}}, "all methods": {"on_each_member's_sign": {"agree": 4, "disagree": 0}, "on_each_pair's_order": {"agree": 6, "disagree": 0}}, "HSE06-D3(BJ) against r²SCAN+rVV10": {"on_each_member's_sign": {"agree": 4, "disagree": 0}, "on_each_pair's_order": {"agree": 6, "disagree": 0}, "mean_difference": -0.0375, "mean_absolute_difference_as_percent_of_the_mean_size": 2.9, "mean_absolute_difference_in_changes_between_members_as_percent_of_their_mean_size": 16.7}, "rev-vdW-DF2 against r²SCAN+rVV10": {"on_each_member's_sign": {"agree": 4, "disagree": 0}, "on_each_pair's_order": {"agree": 6, "disagree": 0}, "mean_difference": -0.195, "mean_absolute_difference_as_percent_of_the_mean_size": 11.8, "mean_absolute_difference_in_changes_between_members_as_percent_of_their_mean_size": 9.4}, "ωB97M-V against r²SCAN+rVV10": {"on_each_member's_sign": {"agree": 4, "disagree": 0}, "on_each_pair's_order": {"agree": 6, "disagree": 0}, "mean_difference": -0.0675, "mean_absolute_difference_as_percent_of_the_mean_size": 4.1, "mean_absolute_difference_in_changes_between_members_as_percent_of_their_mean_size": 19.2}, "RPBE against r²SCAN+rVV10": {"on_each_member's_sign": {"agree": 4, "disagree": 0}, "on_each_pair's_order": {"agree": 6, "disagree": 0}, "mean_difference": -0.725, "mean_absolute_difference_as_percent_of_the_mean_size": 43.8, "mean_absolute_difference_in_changes_between_members_as_percent_of_their_mean_size": 28.2}}}, {"quantity": "the saddle's energy from the gas, in eV", "methods_and_checks": ["Plane-wave PAW DFT on slabs in the DFT code, with no zero-point terms. A learned potential proposed the structures, r²SCAN+rVV10 converged them, and any other method is a single point on those. This sort of step missed our check against measurements. Against 4 measured apparent activation energies, of silanes with silica's OH and of water with Al–CH₃, with zero-point terms added, r²SCAN+rVV10 was off by 0.27 eV on average (31% of their mean size), and too low in 2. On the same structures the error was 0.26 eV (30%) in HSE06-D3(BJ), 0.28 eV (33%) in rev-vdW-DF2, 0.48 eV (56%) in RPBE. Of 5 differences over 0.3 eV between those cases, r²SCAN+rVV10 had the right sign in 3, and was off by 0.45 eV (55%) on average. One reference was measured in supercritical CO₂, and one is our slope through two measured rates. No barrier of a metal precursor, or on a nitride, was checked. As a rough test of energies, one molecule's ligand exchanges in r²SCAN+rVV10 released this share of a whole cycle's measured heat, which includes the film's condensation: 72% for Al₂O₃. RPBE has no dispersion term, so can put a state that dispersion binds, as it does a large adsorbed molecule, far too high. The methods' agreement is therefore also counted without it."], "members": [{"member": "hydroxylated bixbyite In₂O₃(111), with 3.4 bridging OH per nm²", "note": "The path rises with no saddle."}, {"member": "hydroxylated rutile SnO₂(110), with 4.7 terminal OH and 4.7 bridging OH per nm²", "r²SCAN+rVV10": 0.0, "HSE06-D3(BJ)": 0.14, "rev-vdW-DF2": 0.11, "RPBE": 0.62, "ωB97M-V": 0.2}, {"member": "hydroxylated wurtzite ZnO(0001), with 5.6 bridging OH per nm²", "note": "Its own record lists a doubt. Its saddle is very loose, or another motion's.", "r²SCAN+rVV10": 0.15, "HSE06-D3(BJ)": 0.2, "rev-vdW-DF2": 0.16, "RPBE": 0.3, "ωB97M-V": 0.29}, {"member": "hydroxylated β-Ga₂O₃(010), with 5.8 terminal OH and 5.8 bridging OH per nm²", "note": "Only a part of the step has a saddle."}], "agreement": {"margin": 0.03, "all methods but RPBE": {"on_each_member's_sign": {"agree": 1, "disagree": 0, "too_close_to_tell": 1}, "on_each_pair's_order": {"agree": 1, "disagree": 0}}, "all methods": {"on_each_member's_sign": {"agree": 1, "disagree": 0, "too_close_to_tell": 1}, "on_each_pair's_order": {"agree": 0, "disagree": 1}}, "HSE06-D3(BJ) against r²SCAN+rVV10": {"on_each_member's_sign": {"agree": 1, "disagree": 0, "too_close_to_tell": 1}, "on_each_pair's_order": {"agree": 1, "disagree": 0}, "mean_difference": 0.095, "mean_absolute_difference_as_percent_of_the_mean_size": 126.7, "mean_absolute_difference_in_changes_between_members_as_percent_of_their_mean_size": 60.0}, "rev-vdW-DF2 against r²SCAN+rVV10": {"on_each_member's_sign": {"agree": 1, "disagree": 0, "too_close_to_tell": 1}, "on_each_pair's_order": {"agree": 1, "disagree": 0}, "mean_difference": 0.06, "mean_absolute_difference_as_percent_of_the_mean_size": 80.0, "mean_absolute_difference_in_changes_between_members_as_percent_of_their_mean_size": 66.7}, "ωB97M-V against r²SCAN+rVV10": {"on_each_member's_sign": {"agree": 1, "disagree": 0, "too_close_to_tell": 1}, "on_each_pair's_order": {"agree": 1, "disagree": 0}, "mean_difference": 0.17, "mean_absolute_difference_as_percent_of_the_mean_size": 226.7, "mean_absolute_difference_in_changes_between_members_as_percent_of_their_mean_size": 40.0}, "RPBE against r²SCAN+rVV10": {"on_each_member's_sign": {"agree": 1, "disagree": 0, "too_close_to_tell": 1}, "on_each_pair's_order": {"agree": 0, "disagree": 1}, "mean_difference": 0.385, "mean_absolute_difference_as_percent_of_the_mean_size": 513.3, "mean_absolute_difference_in_changes_between_members_as_percent_of_their_mean_size": 313.3}}}, {"quantity": "the adsorption energy, in eV", "methods_and_checks": ["Plane-wave PAW DFT on slabs in the DFT code, with no zero-point terms. A learned potential proposed the structures, r²SCAN+rVV10 converged them, and any other method is a single point on those. This sort of step missed our check against measurements. Against 4 measured apparent activation energies, of silanes with silica's OH and of water with Al–CH₃, with zero-point terms added, r²SCAN+rVV10 was off by 0.27 eV on average (31% of their mean size), and too low in 2. On the same structures the error was 0.26 eV (30%) in HSE06-D3(BJ), 0.28 eV (33%) in rev-vdW-DF2, 0.48 eV (56%) in RPBE. Of 5 differences over 0.3 eV between those cases, r²SCAN+rVV10 had the right sign in 3, and was off by 0.45 eV (55%) on average. One reference was measured in supercritical CO₂, and one is our slope through two measured rates. No barrier of a metal precursor, or on a nitride, was checked. As a rough test of energies, one molecule's ligand exchanges in r²SCAN+rVV10 released this share of a whole cycle's measured heat, which includes the film's condensation: 72% for Al₂O₃. RPBE has no dispersion term, so can put a state that dispersion binds, as it does a large adsorbed molecule, far too high. The methods' agreement is therefore also counted without it."], "members": [{"member": "hydroxylated bixbyite In₂O₃(111), with 3.4 bridging OH per nm²", "note": "Its own record lists a doubt.", "r²SCAN+rVV10": -1.11, "HSE06-D3(BJ)": -1.02, "rev-vdW-DF2": -0.94, "RPBE": -0.46, "ωB97M-V": -1.06}, {"member": "hydroxylated rutile SnO₂(110), with 4.7 terminal OH and 4.7 bridging OH per nm²", "r²SCAN+rVV10": -0.8, "HSE06-D3(BJ)": -0.62, "rev-vdW-DF2": -0.63, "RPBE": -0.05, "ωB97M-V": -0.68}, {"member": "hydroxylated wurtzite ZnO(0001), with 5.6 bridging OH per nm²", "note": "Its own record lists a doubt. In its adsorbed state a bond of the surface's own has already changed.", "r²SCAN+rVV10": -1.43, "HSE06-D3(BJ)": -1.41, "rev-vdW-DF2": -1.3, "RPBE": -0.8, "ωB97M-V": -1.29}, {"member": "hydroxylated β-Ga₂O₃(010), with 5.8 terminal OH and 5.8 bridging OH per nm²", "note": "Its own record lists a doubt.", "r²SCAN+rVV10": -1.03, "HSE06-D3(BJ)": -0.86, "rev-vdW-DF2": -0.82, "RPBE": -0.17, "ωB97M-V": -0.94}], "agreement": {"margin": 0.03, "all methods but RPBE": {"on_each_member's_sign": {"agree": 4, "disagree": 0}, "on_each_pair's_order": {"agree": 6, "disagree": 0}}, "all methods": {"on_each_member's_sign": {"agree": 4, "disagree": 0}, "on_each_pair's_order": {"agree": 6, "disagree": 0}}, "HSE06-D3(BJ) against r²SCAN+rVV10": {"on_each_member's_sign": {"agree": 4, "disagree": 0}, "on_each_pair's_order": {"agree": 6, "disagree": 0}, "mean_difference": 0.115, "mean_absolute_difference_as_percent_of_the_mean_size": 10.5, "mean_absolute_difference_in_changes_between_members_as_percent_of_their_mean_size": 28.4}, "rev-vdW-DF2 against r²SCAN+rVV10": {"on_each_member's_sign": {"agree": 4, "disagree": 0}, "on_each_pair's_order": {"agree": 6, "disagree": 0}, "mean_difference": 0.17, "mean_absolute_difference_as_percent_of_the_mean_size": 15.6, "mean_absolute_difference_in_changes_between_members_as_percent_of_their_mean_size": 12.2}, "ωB97M-V against r²SCAN+rVV10": {"on_each_member's_sign": {"agree": 4, "disagree": 0}, "on_each_pair's_order": {"agree": 6, "disagree": 0}, "mean_difference": 0.1, "mean_absolute_difference_as_percent_of_the_mean_size": 9.2, "mean_absolute_difference_in_changes_between_members_as_percent_of_their_mean_size": 15.2}, "RPBE against r²SCAN+rVV10": {"on_each_member's_sign": {"agree": 4, "disagree": 0}, "on_each_pair's_order": {"agree": 6, "disagree": 0}, "mean_difference": 0.723, "mean_absolute_difference_as_percent_of_the_mean_size": 66.1, "mean_absolute_difference_in_changes_between_members_as_percent_of_their_mean_size": 40.1}}}, {"quantity": "the reaction energy, in eV", "methods_and_checks": ["Plane-wave PAW DFT on slabs in the DFT code, with no zero-point terms. A learned potential proposed the structures, r²SCAN+rVV10 converged them, and any other method is a single point on those. This sort of step missed our check against measurements. Against 4 measured apparent activation energies, of silanes with silica's OH and of water with Al–CH₃, with zero-point terms added, r²SCAN+rVV10 was off by 0.27 eV on average (31% of their mean size), and too low in 2. On the same structures the error was 0.26 eV (30%) in HSE06-D3(BJ), 0.28 eV (33%) in rev-vdW-DF2, 0.48 eV (56%) in RPBE. Of 5 differences over 0.3 eV between those cases, r²SCAN+rVV10 had the right sign in 3, and was off by 0.45 eV (55%) on average. One reference was measured in supercritical CO₂, and one is our slope through two measured rates. No barrier of a metal precursor, or on a nitride, was checked. As a rough test of energies, one molecule's ligand exchanges in r²SCAN+rVV10 released this share of a whole cycle's measured heat, which includes the film's condensation: 72% for Al₂O₃. RPBE has no dispersion term, so can put a state that dispersion binds, as it does a large adsorbed molecule, far too high. The methods' agreement is therefore also counted without it."], "members": [{"member": "hydroxylated bixbyite In₂O₃(111), with 3.4 bridging OH per nm²", "note": "Its own record lists a doubt.", "r²SCAN+rVV10": 0.53, "HSE06-D3(BJ)": 0.63, "rev-vdW-DF2": 0.52, "RPBE": 0.52, "ωB97M-V": 0.56}, {"member": "hydroxylated rutile SnO₂(110), with 4.7 terminal OH and 4.7 bridging OH per nm²", "r²SCAN+rVV10": 0.3, "HSE06-D3(BJ)": 0.4, "rev-vdW-DF2": 0.33, "RPBE": 0.34, "ωB97M-V": 0.34}, {"member": "hydroxylated wurtzite ZnO(0001), with 5.6 bridging OH per nm²", "note": "Its own record lists a doubt.", "r²SCAN+rVV10": 0.21, "HSE06-D3(BJ)": 0.22, "rev-vdW-DF2": 0.14, "RPBE": 0.05, "ωB97M-V": 0.28}, {"member": "hydroxylated β-Ga₂O₃(010), with 5.8 terminal OH and 5.8 bridging OH per nm²", "note": "Its own record lists a doubt.", "r²SCAN+rVV10": 0.3, "HSE06-D3(BJ)": 0.42, "rev-vdW-DF2": 0.3, "RPBE": 0.2, "ωB97M-V": 0.36}], "agreement": {"margin": 0.03, "all methods but RPBE": {"on_each_member's_sign": {"agree": 4, "disagree": 0}, "on_each_pair's_order": {"agree": 5, "disagree": 0, "too_close_to_tell": 1}}, "all methods": {"on_each_member's_sign": {"agree": 4, "disagree": 0}, "on_each_pair's_order": {"agree": 5, "disagree": 0, "too_close_to_tell": 1}}, "HSE06-D3(BJ) against r²SCAN+rVV10": {"on_each_member's_sign": {"agree": 4, "disagree": 0}, "on_each_pair's_order": {"agree": 5, "disagree": 0, "too_close_to_tell": 1}, "mean_difference": 0.0825, "mean_absolute_difference_as_percent_of_the_mean_size": 24.6, "mean_absolute_difference_in_changes_between_members_as_percent_of_their_mean_size": 34.4}, "rev-vdW-DF2 against r²SCAN+rVV10": {"on_each_member's_sign": {"agree": 4, "disagree": 0}, "on_each_pair's_order": {"agree": 5, "disagree": 0, "too_close_to_tell": 1}, "mean_difference": -0.0125, "mean_absolute_difference_as_percent_of_the_mean_size": 8.2, "mean_absolute_difference_in_changes_between_members_as_percent_of_their_mean_size": 32.3}, "ωB97M-V against r²SCAN+rVV10": {"on_each_member's_sign": {"agree": 4, "disagree": 0}, "on_each_pair's_order": {"agree": 5, "disagree": 0, "too_close_to_tell": 1}, "mean_difference": 0.05, "mean_absolute_difference_as_percent_of_the_mean_size": 14.9, "mean_absolute_difference_in_changes_between_members_as_percent_of_their_mean_size": 14.6}, "RPBE against r²SCAN+rVV10": {"on_each_member's_sign": {"agree": 4, "disagree": 0}, "on_each_pair's_order": {"agree": 5, "disagree": 0, "too_close_to_tell": 1}, "mean_difference": -0.0575, "mean_absolute_difference_as_percent_of_the_mean_size": 23.1, "mean_absolute_difference_in_changes_between_members_as_percent_of_their_mean_size": 71.9}}}]}